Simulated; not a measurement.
{"formula": "ScZrV2O6", "space_group": "P1", "property": "relaxed structure and formation energy", "method": {"name": "r²SCAN+U (U = 1 eV on V)", "program": "dft", "known_error": "On oxides and halides with a U in our tests, it missed measured formation enthalpies by 0.03 eV per atom and volumes by 1% on average. Its competing phases and elements may have used any of our builds. Put on one zero, their energies agreed within 0.13 meV per atom in nine of ten, but about one magnetic run in fifty ended in another state."}, "notes": ["A learned potential took the relaxation's first steps, and DFT finished it. No distortion of lower symmetry was looked for, except any that an order of spins or orbitals brings, so the crystal may be unstable against one.", "The hull is built from a list of measured and predicted phases of these elements, in the same method. Most of those were relaxed by a learned potential and then loosely by DFT, which in a few left the potential's cell as it was.", "The energies of the metals with a U, and of O₂, F₂ and Cl₂, each have a shift that is fitted to measured formation enthalpies.", "A label such as V1 counts that element's sites, in the structure's order.", "Our list of phases has no other structure of this formula, so none was compared.", "Its gap is called direct or indirect in the zone of the magnetic cell, which is twice as large as the crystal's primitive cell and folds its bands.", "In our tests on oxides, the gap in r²SCAN with a U missed measured ones by 0.5 eV on average, and was about as often too wide as too narrow.", "r²SCAN+U can choose the wrong magnetic order, or give one to a crystal that really has none.", "With a U, an order of the d orbitals can distort a crystal far more than it really does."], "caution": "Some of these results are doubtful; see the notes after them.", "values": {"formation_energy_eV_per_atom": -3.159, "energy_above_hull_meV_per_atom": 38, "band_gap_eV": 0.73, "gap_is_direct": false, "least_direct_gap_eV": 0.74, "density_g_per_cm3": 4.89, "volume_Å3_per_atom": 11.33, "magnetic_order": "antiferromagnetic", "kind_of_order_is_decided_in_this_method": true, "net_moment_μB_per_formula_unit": 0.0, "dimensions_of_bonding": 3, "is_polar": true, "nearest_neighbours_Å": {"V–O": 1.99, "Sc–O": 2.03, "Zr–O": 2.03}, "neighbours": {"Sc": "6 O at 2.03 to 2.24 Å [ScO₆ octahedron, uneven bonds, angles 78 to 105°]", "Zr": "6 O at 2.03 to 2.21 Å [ZrO₆ octahedron, angles 74 to 104°]", "V1": "6 O at 1.99 to 2.09 Å [VO₆ octahedron, angles 81 to 99°]", "V2": "6 O at 2.09 to 2.16 Å [VO₆ octahedron, angles 81 to 100°]", "O1, O2, O3, O4, O5 and O6": "2 V at 1.99 to 2.16 Å, 1 Sc at 2.03 to 2.24 Å and 1 Zr at 2.03 to 2.21 Å"}, "shortest_distances_of_other_pairs_Å": {"Zr–V": 2.9, "Sc–V": 2.92, "Sc–Zr": 3.8, "V–V": 3.82}, "lowest_mixture_of_other_formulas": [{"formula": "ZrO2", "space_group": "P2_1/c", "share_of_atoms": 0.3, "formation_energy_eV_per_atom": -3.841, "structure_is_from": "the Materials Project"}, {"formula": "V5O6", "space_group": "P-1", "share_of_atoms": 0.275, "formation_energy_eV_per_atom": -2.315, "structure_is_from": "our own calculations"}, {"formula": "Sc2O3", "space_group": "Ia-3", "share_of_atoms": 0.25, "formation_energy_eV_per_atom": -3.946, "structure_is_from": "the Materials Project"}, {"formula": "V3O4", "space_group": "I4_1md", "share_of_atoms": 0.175, "formation_energy_eV_per_atom": -2.413, "structure_is_by_analogy": true}], "energy_above_that_mixture_meV_per_atom": 38}, "structure": {"cell": {"a": 5.232, "b": 5.249, "c": 5.595, "alpha": 117.37, "beta": 90.07, "gamma": 119.6}, "sites": [["Sc", "1a", 0, 0, 0], ["Zr", "1a", 0.5035, 0.9995, 0.5025], ["V", "1a", 0.2998, 0.5914, 0.8908], ["V", "1a", 0.7981, 0.5865, 0.3855], ["O", "1a", 0.0971, 0.7743, 0.1735], ["O", "1a", 0.1957, 0.7675, 0.6839], ["O", "1a", 0.3942, 0.4868, 0.1753], ["O", "1a", 0.5782, 0.4821, 0.6854], ["O", "1a", 0.6903, 0.0815, 0.181], ["O", "1a", 0.9031, 0.0932, 0.6814]], "relaxed_in": "r²SCAN+U (U = 1 eV on V)", "before_relaxation": {"source": "a calculated one from the Alexandria database", "space_group": "R3", "cell": {"a": 5.322, "c": 14.49}, "sites": [["Sc", "3a", 0, 0, 0], ["Zr", "3a", 0, 0, 0.4985], ["V", "3a", 0, 0, 0.2055], ["V", "3a", 0, 0, 0.7034], ["O", "9b", 0.0036, 0.7081, 0.6077], ["O", "9b", 0.0289, 0.3521, 0.7715]]}}, "notes_on_the_results": {"notes": ["The crystal's relaxation began in space group R3 with 10 atoms in the primitive cell, and didn't keep that symmetry.", "Through its 6 O, Sc shares a face with 1 V, edges with 3 V, and corners with 6 Zr and 3 V. Through its 6 O, Zr shares a face with 1 V, edges with 3 V, and corners with 6 Sc and 3 V. Through its 6 O, V1 shares a face with 1 Zr, edges with 3 Sc, and corners with 3 Zr and 6 V (V–O–V 134 to 136°). Through its 6 O, V2 shares a face with 1 Sc, edges with 3 Zr, and corners with 3 Sc and 6 V (V–O–V 134 to 136°).", "The formation energy is relative to hcp Sc (ferromagnetic in r²SCAN, unlike the real metal; the moments lower that metal by about 40 meV per Sc atom), ω-Zr (not its usual form), V's fitted energy and O₂'s fitted energy.", "Against the structure on which the magnetic orders were first compared, the lowest one's relaxation strains the crystal by up to 1.0%.", "Occupations of the d shells' natural orbitals, out of 1 for each spin, with U = 1 eV on V: V2, majority 0.95, 0.93, 0.88, 0.17 × 2 and minority 0.14 × 2, 0.05 × 3; V1, majority 0.98, 0.97, 0.28, 0.21 × 2 and minority 0.22, 0.19, 0.10, 0.08, 0.07.", "The electrons with a U may settle in several states, and this is the lowest that a search found in this cell. The orbitals with a U have less symmetry than the starting structure, and the atoms were free to follow."]}, "run_times": {"relaxation_and_ground_state": ["The learned potential PET-OMat, first guess at the structure, which DFT may not use (10 atoms): 7 s on 4 vCPUs (AMD EPYC).", "r²SCAN+U single point, 11 runs: from 7 s (10 atoms, 100 k-points, light settings) to 30 s (10 atoms, 7×7×7 k-mesh, spin-polarised) on 4 vCPUs (AMD EPYC), summing to 2.9 min.", "r²SCAN+U single point, 9 runs (spin-polarised): from 17 s (10 atoms, 8×8×8 k-mesh) to 74 s (20 atoms, 168 k-points) on 16 vCPUs (AMD EPYC), summing to 4.7 min.", "r²SCAN+U search for the lowest filling of the orbitals, 2 runs (spin-polarised, light settings): 24 s (20 atoms, 18 k-points) and 29 s (10 atoms, 25 k-points) on 4 vCPUs (AMD EPYC).", "r²SCAN+U relaxation, 5 runs (spin-polarised): from 16 s (10 atoms, 196 k-points, 6 steps) to 73 s (20 atoms, 90 k-points, 7 steps) on 16 vCPUs (AMD EPYC), summing to 3.2 min.", "r²SCAN+U single point with band energies, 2 runs (20 atoms, 256 k-points, spin-polarised): 45 s (bands at 38 k-points) and 1.7 min (bands at 285 k-points) on 16 vCPUs (AMD EPYC).", "Together these used 3.0 vCPU-hours."]}}